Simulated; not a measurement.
{"title": "Selective deposition: the packing of a layer of butanal on bare TiN(100)", "series": [{"series": "Selective deposition: a layer of butanal on each surface", "what_changes": "the surface"}, {"series": "Selective deposition: a layer of each inhibitor on bare TiN(100)", "what_changes": "the inhibitor"}], "layer": "a layer of C₄H₇O from butanal, held by O–Ti bonds", "equation": "butanal → C₄H₇O* + ½ H₂", "notation": "A star marks what is bound to the surface.", "method": {"slab": "The slab was cut from the bulk crystal, with 4 atomic layers. The lowest 2 are held at the bulk's places. Its pattern was then repeated in a wider cell. For this record DFT relaxed all but the 80 held atoms of the slab's 160 (Ti₈₀N₈₀), in a periodic cell of 13.36 by 13.36 Å at 90° (1.78 nm²) that is 27.5 Å high.", "dft": "Plane-wave PAW DFT, with a cutoff of 540 eV (around which the plane waves fade out), a 2×2 mesh of k-points shifted from Γ by 0.5 and 0.5 of a step, Gaussian smearing of 0.2 eV and a dipole correction. Each gas is one molecule in a box, at the same cutoff. Structures were converged on r²SCAN+rVV10's own forces, nearly always to 0.04 eV/Å, and to 0.1 unless a doubt says otherwise, by our optimiser, in which a learned potential only chooses the next point. Each energy is then a single point with a search for lower electronic states, magnetic ones included. The values in optB88-vdW, rev-vdW-DF2 and RPBE are such single points on r²SCAN+rVV10's structures, and not those methods' own minima or saddles. RPBE has no dispersion term, so can put a state that dispersion binds, as it does a large adsorbed molecule, far too high.", "form": "Its form is the product of a first reaction on the clean face: scission of one of its C–H bonds on the face's metal atoms. Our rule on r²SCAN+rVV10's rates picked it as the likeliest to last, of the forms that were calculated. The hydrogen that it leaves on the face is taken to go as H₂, with no barrier calculated. The fragment may well go on to lose more, which this layer leaves out.", "search": "Molecules were added one at a time, from 1077 starts in all, which the potential PET-MAD (PET-MAD-S 1.6, learned from r²SCAN without spin), with D3(BJ) added, relaxed and ranked. The molecules could change their sites, and evenly spaced starts were tried too. The best were also annealed from 450 K with a second learned potential. At each listed coverage DFT took a few steps from the best few of each search, and relaxed the lowest. A lower packing may exist."}, "known_errors": ["This method's transition states missed our check against measurements: r²SCAN+rVV10 put 18 of 19, mostly of small molecules on silicon and metals, lower against the gas than experiments do, and was off by 0.38 eV on average (76% of their mean size, or 3.7 decades in a rate at 250 °C), and rev-vdW-DF2 by 0.30 eV (59%). A second check judged r²SCAN+rVV10's mean errors by pass marks that we fixed beforehand. Its measurements are mostly of small molecules, and its desorptions mostly of weakly bound ones, near 200 K. The 55 free-energy barriers to desorption from metals were 22% off, mostly too high, which passes, but is no better than guessing one value for all (rev-vdW-DF2 was 30% off, mostly too low, and misses). Without Au and Ag r²SCAN+rVV10's error is 32%, which would miss. The 31 on bare oxides and graphite were 18% off, which passes (rev-vdW-DF2 was 29% off, and misses). The 20 prefactors of desorption were 1.5 decades off, mostly too high, which only just passes, but is no better than guessing one value for all. The 16 free-energy barriers to a first reaction on metals were 26% off, mostly too low, which misses (rev-vdW-DF2 was 26% off, mostly too low, and misses). The 14 free-energy barriers to a layer's decomposition on metals were 51% off, mostly too high, which misses, and is no better than guessing one value for all (rev-vdW-DF2 was 50% off, and misses). The worst was four times too high, in a perfect layer that left its fragments no free site, and 3 more layers gave no value. The 10 chances that a precursor reacts at a collision were 4.2 decades off, too high in 8, which misses, and is no better than guessing one value for all (rev-vdW-DF2 was 4.0 decades off, too high in 8, and misses). About half of those references are our estimates from the dose that saturates a face, whereas the calculation is for its best site. The 12 chances that H₂ or CH₄ reacts at a collision with a metal were 1.6 decades off, too high in 12, which passes (rev-vdW-DF2 was 1.0 decades off, too high in 10, and passes). The 43 full layers' densities were 27% off, which misses. On metals the outcome was right for 42 of 43 molecules that react on heating, and 18 of 27 that leave whole, which misses. Another 5 of its slowest cases hadn't ended. No rate was checked for a precursor of Mo, Ru or Hf, on a native oxide, or for any precursor on a layer.", "Of 30 random early layers that were searched again, twice as hard and from another seed, 28 (nine on conductors) were compared in r²SCAN+rVV10, as the other two had since been given another form. The full layer's count changed in 10 (36%), by one molecule in seven and by two in three, so its density is rough. At the same coverage the mean energy of adding moved by 0.05 eV on average (4% of its mean size), either way. The first molecule's moved by over 0.1 eV in five, and by 0.69 eV (32%) at most.", "Every molecule takes one form, that of the first on the clean face, and counts only if it lies about as close to the face as that. Later reactions, such as further bonds to the face or cross-links, are left out, as are the barriers to adding each molecule. The cell holds a whole number of molecules, so the density comes in steps of 0.56 per nm². A real layer has disorder and gaps that so small a cell can't show.", "Energies are electronic ones, extrapolated to no smearing, with no zero-point, thermal or entropy terms and no spin–orbit coupling. They hold for this slab and coverage, and the slab's size wasn't varied for this case.", "These are calculated steps on ideal slabs, and no forecast of whether or where a film grows, even where the methods agree. A rule that we built on such steps called 22 of 50 published cases of selective deposition rightly (44%), where always saying “no selectivity” gets 25."], "coverages": {"about": "An energy of adding is the equation's, for each molecule that was added since the row before, and is negative where that is favourable. Heights are those of each molecule's top atom above the clean face's four highest heavy atoms. The hidden share and the widest opening (a circle's diameter) are of the molecules' van der Waals spheres, seen from straight above. The spacing is the mean distance to the nearest molecule's foot. Charges are Bader's, for each molecule's largest fragment. All but the energies are r²SCAN+rVV10's.", "in_order": [{"molecules": 0, "per_nm2": 0.0, "dipole_e_Å": -0.25, "work_function_eV": 2.81}, {"molecules": 1, "per_nm2": 0.6, "energy_of_adding_eV": {"r²SCAN+rVV10": -1.5, "rev-vdW-DF2": -1.24, "optB88-vdW": -1.39, "RPBE": -0.28}, "bonds_to_the_face": {"C–Ti": {"for_each_molecule": 1.0, "mean_Å": 2.63}, "O–Ti": {"for_each_molecule": 1.0, "mean_Å": 1.99}}, "heights_Å": [5.2], "spacing_Å": 13.4, "hidden_share": 0.15, "widest_opening_Å": 11.8, "charge_e": -0.69, "dipole_e_Å": -0.47, "work_function_eV": 3.02}, {"molecules": 2, "per_nm2": 1.1, "bonds_to_the_face": {"C–Ti": {"for_each_molecule": 1.0, "mean_Å": 2.63}, "O–Ti": {"for_each_molecule": 1.0, "mean_Å": 1.98}}, "heights_Å": [5.2, 5.2], "spacing_Å": 5.0, "hidden_share": 0.3, "widest_opening_Å": 8.6, "charge_e": -0.67, "dipole_e_Å": -0.62, "work_function_eV": 3.16}, {"molecules": 4, "per_nm2": 2.2, "bonds_to_the_face": {"C–Ti": {"for_each_molecule": 1.0, "mean_Å": 2.64}, "O–Ti": {"for_each_molecule": 1.0, "mean_Å": 1.97}}, "heights_Å": [4.2, 4.4, 5.2, 5.2], "spacing_Å": 4.9, "hidden_share": 0.64, "widest_opening_Å": 3.9, "charge_e": -0.65, "dipole_e_Å": -0.75, "work_function_eV": 3.28}, {"molecules": 5, "per_nm2": 2.8, "bonds_to_the_face": {"C–Ti": {"for_each_molecule": 0.6, "mean_Å": 2.61}, "O–Ti": {"for_each_molecule": 1.0, "mean_Å": 1.96}}, "heights_Å": [4.3, 5.1, 5.1, 5.2, 5.3], "spacing_Å": 4.8, "hidden_share": 0.78, "widest_opening_Å": 4.5, "charge_e": -0.65, "dipole_e_Å": -0.92, "work_function_eV": 3.45}, {"molecules": 7, "per_nm2": 3.9, "bonds_to_the_face": {"O–Ti": {"for_each_molecule": 1.0, "mean_Å": 1.92}, "C–Ti": {"for_each_molecule": 0.4, "mean_Å": 2.59}}, "heights_Å": [5.1, 5.2, 5.2, 5.2, 5.3, 6.3, 6.5], "spacing_Å": 4.1, "hidden_share": 0.94, "widest_opening_Å": 1.0, "charge_e": -0.62, "dipole_e_Å": -1.12, "work_function_eV": 3.63}, {"molecules": 8, "per_nm2": 4.5, "bonds_to_the_face": {"O–Ti": {"for_each_molecule": 1.0, "mean_Å": 1.9}, "C–Ti": {"for_each_molecule": 0.4, "mean_Å": 2.62}}, "heights_Å": [5.1, 5.2, 5.2, 5.3, 6.1, 6.2, 6.6, 7.1], "spacing_Å": 3.7, "hidden_share": 0.95, "widest_opening_Å": 1.2, "charge_e": -0.6, "dipole_e_Å": -1.21, "work_function_eV": 3.72}, {"molecules": 9, "per_nm2": 5.0, "bonds_to_the_face": {"O–Ti": {"for_each_molecule": 1.0, "mean_Å": 1.88}, "C–Ti": {"for_each_molecule": 0.2, "mean_Å": 2.56}}, "heights_Å": [5.1, 5.2, 5.4, 5.8, 6.1, 7.2, 7.3, 7.5, 7.6], "spacing_Å": 3.4, "hidden_share": 0.98, "widest_opening_Å": 0.5, "charge_e": -0.58, "dipole_e_Å": -1.14, "work_function_eV": 3.65}, {"molecules": 10, "per_nm2": 5.6, "is": "the full layer", "bonds_to_the_face": {"O–Ti": {"for_each_molecule": 1.0, "mean_Å": 1.87}, "C–Ti": {"for_each_molecule": 0.2, "mean_Å": 2.59}}, "heights_Å": [5.1, 5.4, 5.5, 5.5, 5.9, 7.3, 7.3, 7.4, 7.6, 7.7], "spacing_Å": 3.3, "hidden_share": 0.99, "widest_opening_Å": 0.6, "charge_e": -0.57, "dipole_e_Å": -1.1, "work_function_eV": 3.6}, {"molecules": 11, "per_nm2": 6.2, "is": "one more than the full layer", "bonds_to_the_face": {"O–Ti": {"for_each_molecule": 1.0, "mean_Å": 1.86}, "C–Ti": {"for_each_molecule": 0.2, "mean_Å": 2.58}}, "heights_Å": [5.1, 5.4, 5.5, 6.6, 7.1, 7.3, 7.6, 7.6, 7.6, 7.6, 7.9], "spacing_Å": 3.1, "hidden_share": 1.0, "widest_opening_Å": 0.2, "charge_e": -0.56, "dipole_e_Å": -1.18, "work_function_eV": 3.68}]}, "full_layer": {"criterion": "By our own criterion the layer is full once further molecules would each gain over 0.7 eV less than the first, on average. That is, roughly and within bounds of our own, how much more weakly a molecule could bind and still be taken up and stay at 200 °C.", "molecules": 10, "per_nm2": 5.6, "count_by_each_method_among_the_listed_coverages": {"r²SCAN+rVV10": 10, "rev-vdW-DF2": 10, "optB88-vdW": 10, "RPBE": 9}}, "values": [{"quantity": "the energy of adding the first molecule", "eV": {"r²SCAN+rVV10": -1.5, "rev-vdW-DF2": -1.24, "optB88-vdW": -1.39, "RPBE": -0.28}, "agreement": "The slab's 3 methods with dispersion agree on the sign, and span 0.26 eV, or 17% of r²SCAN+rVV10's value. RPBE, without dispersion, has the same sign as r²SCAN+rVV10."}, {"quantity": "the mean energy of adding a molecule, up to the full layer", "eV": {"r²SCAN+rVV10": -1.36, "rev-vdW-DF2": -1.13, "optB88-vdW": -1.36, "RPBE": 0.05}, "agreement": "The slab's 3 methods with dispersion agree on the sign, and span 0.23 eV, or 17% of r²SCAN+rVV10's value. RPBE, without dispersion, has the opposite sign to r²SCAN+rVV10."}], "notes": ["On a 3×3 mesh of k-points, r²SCAN+rVV10 moves the first molecule's energy by -0.04 eV (3%).", "On a 3×3 mesh of k-points, r²SCAN+rVV10 moves the full layer's mean energy by -0.02 eV (1%).", "RPBE's values are less sure, since the program warned of the cell with 11 molecules (density in vacuum)."], "structure": {"about": "The full layer as r²SCAN+rVV10 relaxed it, in Å, without the hydrogens on carbon. The vacuum lies along +z.", "cell_in_the_plane": [[13.36, 0.0], [0.0, 13.36]], "molecules": ["C 10.11 4.10 18.90; C 10.88 5.15 18.10; C 11.02 4.79 16.66; C 10.63 5.57 15.65; O 10.73 5.24 14.36", "C 9.61 0.36 16.97; C 9.89 0.44 15.47; C 8.89 1.33 14.79; C 9.09 2.68 14.70; O 8.22 3.59 14.35", "C 1.00 3.16 17.24; C 1.46 3.19 15.78; C 0.58 4.05 14.93; C 0.87 5.37 14.78; O 0.08 6.31 14.31", "C -0.49 0.05 18.68; C -0.43 -1.26 17.92; C -0.16 -1.17 16.45; C -0.16 -0.03 15.74; O 0.03 0.02 14.42", "C 5.12 1.84 17.19; C 5.63 1.85 15.75; C 4.74 2.69 14.88; C 4.98 4.03 14.77; O 4.15 4.96 14.34", "C 2.06 7.61 17.27; C 1.87 8.28 15.91; C 3.08 8.11 15.03; C 3.89 9.18 14.87; O 5.09 9.24 14.33", "C 6.67 9.96 18.74; C 7.30 11.15 18.03; C 7.87 10.76 16.71; C 7.45 11.23 15.52; O 7.97 10.82 14.37", "C 2.89 11.06 18.81; C 3.21 12.34 18.03; C 3.86 12.05 16.72; C 3.41 12.49 15.54; O 3.98 12.16 14.38", "C 6.57 5.97 17.55; C 6.19 6.69 16.25; C 7.32 6.65 15.27; C 7.93 7.80 14.93; O 9.09 7.93 14.30", "C -1.54 8.72 19.16; C -2.47 8.96 17.97; C -1.80 8.75 16.65; C -1.97 9.56 15.60; O -1.40 9.37 14.41"], "atoms_of_the_face_that_they_are_bonded_to": "Ti 0.01 0.01 12.60; Ti 12.03 9.36 12.60; Ti 4.01 12.05 12.54; Ti 9.34 1.33 12.30; Ti -0.02 6.69 12.44; Ti 5.36 9.36 12.45; Ti 8.02 10.71 12.54; Ti 4.00 5.33 12.44; Ti 9.38 8.02 12.46; Ti 5.34 2.67 12.30; Ti 8.02 3.99 12.44; Ti 10.69 5.31 12.55"}, "run_times": ["search for a layer's packing with the learned potential PET-MAD and D3(BJ), 14 runs (172 to 328 atoms): 531 to 3,417 s each on 32 vCPUs (AMD EPYC, Intel Xeon).", "r²SCAN+rVV10 relaxation, with the learned potential PET-MAD choosing the steps, 3 runs (160 to 268 atoms): 127 to 744 s each on 16 vCPUs (AMD EPYC).", "r²SCAN+rVV10 single point, with a search for lower electronic states, 13 runs (160 to 304 atoms): 1,086 to 2,433 s each on 16 vCPUs (AMD EPYC, Intel Xeon).", "anneals by molecular dynamics, and relaxations with a learned potential, and not DFT, 11 runs (172 to 316 atoms): 138 to 253 s each on one shared H100.", "r²SCAN+rVV10 start of a relaxation, with the learned potential PET-MAD choosing the steps, 50 runs (172 to 304 atoms): 169 to 1,405 s each on 16 vCPUs (AMD EPYC, Intel Xeon).", "r²SCAN+rVV10 start of a relaxation, with the learned potential PET-MAD choosing the steps, 5 runs (316 atoms): 158 to 764 s each on 32 vCPUs (AMD EPYC, Intel Xeon).", "r²SCAN+rVV10 single point, with a search for lower electronic states, 4 runs (160 to 316 atoms): 860 to 3,219 s each on 32 vCPUs (AMD EPYC, Intel Xeon).", "r²SCAN+rVV10 relaxation of a molecule in the DFT code, with the learned potential PET-MAD choosing the steps, 2 runs (2 to 13 atoms): 11 to 26 s each on 8 vCPUs (AMD EPYC).", "r²SCAN+rVV10 single point of a molecule in the DFT code, with a search for lower electronic states, 2 runs (2 to 13 atoms): 20 to 25 s each on 8 vCPUs (AMD EPYC).", "search for a layer's weakest molecule with the learned potential PET-MAD and D3(BJ) (280 atoms): 379 s on 16 vCPUs (AMD EPYC).", "rev-vdW-DF2 single point, with a search for lower electronic states, 10 runs (160 to 292 atoms): 446 to 2,302 s each on 16 vCPUs (AMD EPYC, Intel Xeon).", "optB88-vdW single point, with a search for lower electronic states, 10 runs (160 to 292 atoms): 529 to 2,573 s each on 16 vCPUs (AMD EPYC, Intel Xeon).", "RPBE single point, with a search for lower electronic states, 10 runs (160 to 292 atoms): 500 to 1,935 s each on 16 vCPUs (AMD EPYC, Intel Xeon).", "rev-vdW-DF2 single point of a molecule in the DFT code, with a search for lower electronic states, 2 runs (2 to 13 atoms): 18 to 36 s each on 8 vCPUs (AMD EPYC).", "optB88-vdW single point of a molecule in the DFT code, with a search for lower electronic states, 2 runs (2 to 13 atoms): 16 to 39 s each on 8 vCPUs (AMD EPYC).", "RPBE single point of a molecule in the DFT code, with a search for lower electronic states, 2 runs (2 to 13 atoms): 9 to 20 s each on 8 vCPUs (AMD EPYC)."]}